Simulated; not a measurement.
{"formula": "Ag2TcF6", "space_group": "P4_2/mnm", "property": "Bader charges", "method": {"name": "r²SCAN, with Bader's analysis of the density", "program": "our DFT code", "known_error": "In our tests on over 100 crystals, our DFT code's and VASP's mean charges of an element differed by 0.01 e in the median, and by about 0.3 e at most, in perchlorates, where our DFT code's match a calculation with all the electrons."}, "notes": ["A Bader charge is not an oxidation state: in a salt it's usually smaller, and in an alloy it also counts how the atoms share the space.", "Our own script averages the atoms' charges, and gives any maximum of the density on a bond between two like atoms of a non-metal or metalloid to those atoms.", "The remaining notes are on the crystal's structure and ground state.", "r²SCAN can choose the wrong magnetic order, or give one to a crystal that really has none."], "caution": "The crystal's structure or ground state is in some doubt; see the notes after the results.", "structure": {"cell": {"a": 5.224, "c": 10.52}, "sites": [["Ag", "4e", 0, 0, 0.3385], ["Tc", "2a", 0, 0, 0], ["F", "4f", 0.263, 0.263, 0], ["F", "8j", 0.3209, 0.3209, 0.3639]], "relaxed_in": "r²SCAN", "starting_structure": "a calculated one from the Open Quantum Materials Database"}, "values": {"mean_charges_e": {"Ag": 0.84, "Tc": 2.4, "F": -0.68}, "mean_basin_volumes_Å3": {"Ag": 20.6, "Tc": 10.6, "F": 15.1}}, "ground_state": {"method": "r²SCAN", "program": "our DFT code", "energy_above_hull_meV_per_atom": 0, "magnetic_order": "ferromagnetic", "kind_of_order_is_decided_in_this_method": false}, "notes_on_the_results": {"notes": ["The remaining notes are on the crystal's structure and ground state.", "The magnetic order is undecided, since the lowest states are too close to rank with confidence.", "The gap depends on the order: in r²SCAN and on the same k-points, another state, with opposed spins and no net moment, has a gap that is 0.14 eV wider.", "Without a U, the gap in r²SCAN of a compound with moments on an open d shell can be several times too narrow."]}, "run_times": {"this_property": ["Our DFT code, r²SCAN single point with Bader charges (18 atoms, 128 k-points, spin-polarised): 66 s on 4 vCPUs (Intel Xeon)."]}}